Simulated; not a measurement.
{"formula": "Sc3Rh4Cu", "space_group": "R-3m", "property": "orbital make-up of the electronic states", "method": {"name": "r²SCAN, with Löwdin's projections of the states", "program": "our DFT code", "known_error": "In our tests on 61 crystals, our DFT code and VASP agreed within 0.05 eV on a centre and 1 point on a share nine times in ten, but another choice of orbitals often changes a share by 10 to 60% of itself, and typically moves a centre by 0.1 eV, or by 0.3 for an early metal's d and 0.7 for a metal's p."}, "notes": ["Our DFT code projects the states on free atoms' orbitals, made orthogonal by Löwdin's method, and our own script averages over energy, so counts and shares are approximate.", "A shell's centre is the mean energy of the middle 80% of its filled states, over all its element's atoms, and its marks are the means around their 10% and 90% points. Its count includes its share of the bonds, so a formally empty shell has one too.", "Energies are from the Fermi level, and states are counted down to −12 eV, or −17 for Sc 3d. A shell may have gaps between its marks, so its centre is a mean and needn't be a level. Weight in a distant band can pull a mark far out, and the centre too.", "Densities of states are of both spins, and are converged to about 5%, except beside narrow peaks and in dips. Those at the Fermi level are averaged over about 0.1 eV, so beside a steep edge they take in its tail.", "The rest of the states lies in shells that aren't named, such as most elements' outer s, or in no orbital, as between the atoms. Most metals' empty p shells aren't projected on, so their neighbours' counts and shares take in part of that weight.", "The d shell of Sc is wide enough to take in part of the neighbours' states, so its weight in the filled states and at the Fermi level can be too high."], "values": {"filled_shells": {"Sc 3d": {"electrons_per_atom": 1.8, "centre_eV": -2.55, "lower_mark_eV": -4.1, "upper_mark_eV": -0.8}, "Rh 4d": {"electrons_per_atom": 8.5, "centre_eV": -2.43, "lower_mark_eV": -3.9, "upper_mark_eV": -1.0}, "Cu 3d": {"electrons_per_atom": 9.7, "centre_eV": -2.27, "lower_mark_eV": -3.6, "upper_mark_eV": -1.0}}, "states_at_the_fermi_level_per_eV_per_atom": 0.39, "mean_states_per_eV_per_atom_in_ranges_from_the_fermi_level": {"−1.5 to 0 eV": 1.07, "−0.3 to 0 eV": 0.48, "0 to 0.3 eV": 0.31, "0 to 1.5 eV": 0.41}, "shares_at_the_fermi_level_percent": {"Rh 4d": 48, "Sc 3d": 21, "Cu 3d": 6, "the rest": 25}, "states_at_the_fermi_level_per_eV_per_atom_of_its_element": {"Sc 3d": 0.22, "Rh 4d": 0.37, "Cu 3d": 0.18}}, "structure": {"cell": {"a": 4.437, "c": 21.723}, "sites": [["Sc", "3a", 0, 0, 0], ["Sc", "6c", 0, 0, 0.2427], ["Rh", "6c", 0, 0, 0.1231], ["Rh", "6c", 0, 0, 0.3758], ["Cu", "3b", 0, 0, 0.5]], "relaxed_in": "r²SCAN", "starting_structure": "a calculated one from the Alexandria database"}, "ground_state": {"method": "r²SCAN", "program": "our DFT code", "energy_above_hull_meV_per_atom": 0, "magnetic_order": "none"}, "notes_on_the_results": {"notes": ["Within 1.5 eV of the Fermi level the density of states, per eV and atom and averaged over about 0.1 eV, is highest (2.33) at −1.10 eV. Within 1.5 eV of the Fermi level it is lowest (0.24) at +0.75 eV."]}, "run_times": {"this_property": ["Our DFT code, r²SCAN single point with density of states (8 atoms, 9×9×9 k-mesh, 17×17×17 k-mesh for the density of states): 28 s on 16 vCPUs (AMD EPYC)."]}}